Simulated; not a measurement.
{"formula": "La2Pd4AgSi3", "space_group": "P-4m2", "property": "plasma frequency and Fermi velocity", "method": {"name": "r²SCAN", "program": "The DFT code and BoltzTraP2 26.3.1", "known_error": "In our tests on 28 metals, its plasma frequencies missed the measured ones by 13% in the median and were mostly too high, most of all in the magnets Fe and FeSn, at 1.7 and 2.6 times the measured."}, "notes": ["BoltzTraP2 interpolated the bands from 276 irreducible k-points. The sums over the Fermi surface are at 300 K, without spin–orbit coupling. The plasma frequency is Drude's, unscreened. All electrons are taken to have one mean free path λ, which isn't calculated. Correlations that make electrons heavier are left out."], "structure": {"cell": {"a": 4.349, "c": 10.061}, "sites": [["La", "2g", 0, 0.5, 0.253], ["Pd", "1a", 0, 0, 0], ["Pd", "1b", 0.5, 0.5, 0], ["Pd", "2g", 0, 0.5, 0.6442], ["Ag", "1c", 0.5, 0.5, 0.5], ["Si", "1d", 0, 0, 0.5], ["Si", "2g", 0, 0.5, 0.8805]], "relaxed_in": "r²SCAN", "starting_structure": "a calculated one from the Alexandria database"}, "values": {"plasma_frequency_eV": 4.28, "rms_fermi_velocity_1e5_m_per_s": 4.99, "resistivity_times_mean_free_path_1e-16_ohm_m2": 14.6, "lowest_plasma_frequency_eV": 3.29, "highest_plasma_frequency_eV": 4.7, "resistivity_times_mean_free_path_along_best_axis_1e-16_ohm_m2": 12.3, "resistivity_times_mean_free_path_along_worst_axis_1e-16_ohm_m2": 23.7}, "ground_state": {"method": "r²SCAN", "program": "dft", "energy_above_hull_meV_per_atom": 52, "magnetic_order": "none"}, "notes_on_the_results": {"notes": ["The plasma frequency is 4.70 eV in the ab plane and 3.29 along c, with a root mean square of 4.28. On their own k-mesh, these sums have 0.54 states per eV and atom at the Fermi level.", "The resistivity times λ is 12.3 × 10⁻¹⁶ Ω m² in the ab plane and 23.7 along c, with a harmonic mean of 14.6."]}, "run_times": {"this_property": ["r²SCAN single point with band energies (10 atoms, 256 k-points, bands at 50 k-points): 49 s on 4 vCPUs (Intel Xeon).", "r²SCAN single point with band energies, 4 runs (10 atoms, 256 k-points): from 17 s (bands at 126 k-points) to 87 s (bands at 320 k-points) on 16 vCPUs (Intel Xeon), summing to 3.0 min.", "BoltzTraP2, band interpolation and Boltzmann transport, 3 runs (10 atoms, 7 bands): from 3 s (50 irreducible k-points) to 4 s (276 irreducible k-points) on 4 vCPUs (AMD EPYC), summing to 11 s.", "Together these used 52 vCPU-minutes."]}}